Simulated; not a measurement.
{"formula": "RbLa2C6O6N6Cl", "space_group": "P6_3/m", "property": "orbital make-up of the electronic states", "method": {"name": "r²SCAN, with Löwdin's projections of the states", "program": "our DFT code", "known_error": "In our tests on 61 crystals, our DFT code and VASP agreed within 0.05 eV on a centre and 1 point on a share nine times in ten, but another choice of orbitals often changes a share by 10 to 60% of itself, and typically moves a centre by 0.1 eV, or by 0.3 for an early metal's d and 0.7 for a metal's p."}, "notes": ["Our DFT code projects the states on free atoms' orbitals, made orthogonal by Löwdin's method, and our own script averages over energy, so counts and shares are approximate.", "A shell's centre is the mean energy of the middle 80% of its filled states, over all its element's atoms, and its marks are the means around their 10% and 90% points. Its count includes its share of the bonds, so a formally empty shell has one too.", "What a shell has below the lowest energy that is counted, as in the 2s bands of N, O and F, is left out, so its count can be short.", "Energies are from the valence-band top, and states are counted down to −12 eV, or −17 for Rb 4p. A shell may have gaps between its marks, so its centre is a mean and needn't be a level. Weight in a distant band can pull a mark far out, and the centre too.", "The shares of the highest filled and the lowest empty state are means over any states that are degenerate with them. Those within 0.3 eV can differ, since a flatter band nearby can outweigh that state.", "The rest of the states lies in shells that aren't named, such as most elements' outer s, or in no orbital, as between the atoms. Most metals' empty p shells aren't projected on, so their neighbours' counts and shares take in part of that weight.", "The d shell of La is wide enough to take in part of the neighbours' states, so its weight in the filled states can be too high.", "The f shell of La is empty in the free atom, so its count is mixed in from other states, and its weight in the filled states depends much on the projection.", "r²SCAN puts the empty f levels of La too low, so their share of the lowest empty states can be too high.", "These states are calculated without spin–orbit coupling, which would split Rb 4p.", "The remaining notes are on the crystal's structure and ground state.", "The gap in r²SCAN is typically 20 to 30% too narrow, by our tests."], "values": {"filled_shells": {"Rb 4p": {"electrons_per_atom": 6.0, "centre_eV": -8.55, "lower_mark_eV": -8.7, "upper_mark_eV": -8.2}, "La 5d": {"electrons_per_atom": 1.1, "centre_eV": -2.57, "lower_mark_eV": -6.2, "upper_mark_eV": -0.7}, "La 4f": {"electrons_per_atom": 0.2, "centre_eV": -1.54, "lower_mark_eV": -5.2, "upper_mark_eV": -0.3}, "C 2p": {"electrons_per_atom": 1.7, "centre_eV": -5.97, "lower_mark_eV": -9.6, "upper_mark_eV": -2.8}, "O 2p": {"electrons_per_atom": 4.7, "centre_eV": -2.79, "lower_mark_eV": -6.3, "upper_mark_eV": -0.5}, "N 2p": {"electrons_per_atom": 3.8, "centre_eV": -3.15, "lower_mark_eV": -9.6, "upper_mark_eV": -0.3}, "Cl 3p": {"electrons_per_atom": 5.5, "centre_eV": -0.84, "lower_mark_eV": -1.6, "upper_mark_eV": -0.2}}, "shares_within_0.3_eV_of_the_valence_band_top_percent": {"N 2p": 45, "O 2p": 30, "Cl 3p": 20, "C 2p": 2, "La 5d": 1, "the rest": 2}, "shares_within_0.3_eV_of_the_conduction_band_bottom_percent": {"La 4f": 57, "C 2p": 22, "N 2p": 7, "La 5d": 6, "O 2p": 5, "the rest": 2}, "shares_of_the_highest_filled_state_percent": {"N 2p": 41, "O 2p": 35, "Cl 3p": 19, "C 2p": 2, "La 5d": 1, "the rest": 1}, "shares_of_the_lowest_empty_state_percent": {"La 4f": 45, "C 2p": 28, "La 5d": 10, "N 2p": 7, "O 2p": 7, "the rest": 3}}, "structure": {"cell": {"a": 6.788, "c": 14.672}, "sites": [["Rb", "2c", "1/3", "2/3", 0.25], ["La", "4f", "1/3", "2/3", 0.5517], ["C", "12i", 0.0456, 0.2131, 0.0958], ["O", "12i", 0.0807, 0.4158, 0.0834], ["N", "12i", 0.0465, 0.2214, 0.5991], ["Cl", "2d", "2/3", "1/3", 0.25]], "relaxed_in": "r²SCAN", "starting_structure": "a calculated one from the Materials Project"}, "ground_state": {"method": "r²SCAN", "program": "our DFT code", "energy_above_hull_meV_per_atom": 11, "magnetic_order": "none"}, "notes_on_the_results": {"notes": ["The highest energy at which Rb 4p holds most of the states is −8.51 eV, with no empty range between that and the next filled states."]}, "run_times": {"this_property": ["Our DFT code, r²SCAN single point with density of states (44 atoms, 75 k-points, 400-point k-mesh for the density of states): 55 s on 16 vCPUs (AMD EPYC)."]}}